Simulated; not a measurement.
{"formula": "MnAl2AsO8", "space_group": "Cmmm", "property": "magnetic ordering temperature, exchange couplings and magnons", "method": {"name": "r²SCAN linear response, with a classical Monte Carlo", "program": "The DFT code and UppASD 6.0.2"}, "notes": ["These values belong to the calculated collinear order, which may well not be the real one, and another order would have others.", "The spins are turned slightly, with all the electrons free to relax, and the energy is mapped on E = −Σ J e·e over pairs of unit vectors, so a positive J favours parallel spins.", "The response leaves out the U with which the crystal was relaxed.", "The Curie–Weiss temperature is much rougher than an ordering temperature, and can have the wrong sign where couplings compete.", "A coupling's neighbours are the number of such pairs that an atom of its first site has, on average.", "An element's sites are numbered as they come in the structure.", "The remaining notes are on the crystal's structure and ground state.", "r²SCAN+U can choose the wrong magnetic order, or give one to a crystal that really has none."], "caution": "Some of these results are doubtful; see the notes after them.", "structure": {"cell": {"a": 6.084, "b": 6.273, "c": 5.696}, "sites": [["Mn", "2a", 0, 0, 0], ["Al", "4l", 0, 0.5, 0.2516], ["As", "2d", 0, 0, 0.5], ["O", "4g", 0.3046, 0, 0], ["O", "4h", 0.2989, 0, 0.5], ["O", "8n", 0, 0.1927, 0.2572]], "relaxed_in": "r²SCAN+U (U = 1.7 eV on Mn)", "starting_structure": "a calculated one from the Alexandria database"}, "values": {"curie_temperature_K": 88, "mean_field_temperature_K": 126, "curie_weiss_temperature_K": 126, "model_keeps_the_order": true, "magnon_bandwidth_meV": 40, "spin_wave_stiffness_meV_Å2": 107, "exchange_stiffness_pJ_per_m": 0.92, "mean_spins_with_what_they_induce_μB": {"Mn": 2.33}, "chief_couplings": [{"pair": "Mn–Mn", "distance_Å": 4.37, "neighbours": 4, "J_meV": 5.2}, {"pair": "Mn–Mn", "distance_Å": 6.08, "neighbours": 2, "J_meV": 3.15}, {"pair": "Mn–Mn", "distance_Å": 6.27, "neighbours": 2, "J_meV": 0.72}, {"pair": "Mn–Mn", "distance_Å": 7.18, "neighbours": 8, "J_meV": 0.12}, {"pair": "Mn–Mn", "distance_Å": 8.74, "neighbours": 4, "J_meV": 0.74}, {"pair": "Mn–Mn", "distance_Å": 12.17, "neighbours": 2, "J_meV": -0.48}]}, "ground_state": {"method": "r²SCAN+U", "program": "dft", "energy_above_hull_meV_per_atom": 67, "magnetic_order": "ferromagnetic", "kind_of_order_is_decided_in_this_method": false}, "notes_on_the_results": {"notes": ["An oxide or a halide without a gap is often a false metal, whose couplings can be far from the real crystal's.", "In this calculation it is a metal. The moment on O1 (0.12 μB) counts as induced, and not as a spin. Induced moments are by Hirshfeld's partitioning.", "All of one atom's couplings add up to: Mn +32.5 meV. The model fades them out between 12 and 24 Å, and each sum is of the faded ones, though the chief couplings are given whole.", "In the model this order is stable against every small turn, so no spiral, canting or other order lies lower.", "The magnons are from linear spin-wave theory without anisotropy. Their stiffness is the geometric mean of three principal values that run from 35 to 200 meV Å². The higher magnons would be broadened by the electrons' spin flips.", "The response is on a k-mesh of 864 points, with a smearing of 0.1 eV.", "A metal's distant couplings converge slowly. In our test on 142 metals of up to 16 atoms, by the force theorem, a k-mesh 1.5 times as fine, with the couplings faded out by 36 Å, changed the mean-field temperature by a median 1%. It changed those stiffnesses and magnon speeds that we would give as values by a median 3%, and one in ten by over 14%, and it reversed the order's stability against small turns in 9 of the metals.", "The remaining notes are on the crystal's structure and ground state.", "The magnetic order is undecided, since the lowest states are too close to rank with confidence.", "The ground state's Fermi level lies about 0.7 eV below a gap of about 1.5 eV, with 1 hole between them for every 12 atoms.", "The crystal comes out as a metal with its U, which suits insulators: a U favours moments, and an order of charges or orbitals that would open a gap can be missed."]}, "run_times": {"this_property": ["r²SCAN single point (12 atoms, 144 k-points, spin-polarised, light settings): 17 s on 4 vCPUs (AMD EPYC).", "r²SCAN single point with exchange couplings (12 atoms, 864 k-points, spin-polarised): 6.5 min on 4 vCPUs (Intel Xeon).", "UppASD, classical Heisenberg Monte Carlo temperature scan with the model's ground state and spin waves (1 spin and 264 couplings per cell, supercells of some thousands of spins): 3.8 min on 2 vCPUs (AMD EPYC).", "Together these used 35 vCPU-minutes."]}}